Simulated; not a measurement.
{"formula": "CaS", "space_group": "Fm-3m", "property": "the electronic and static permittivities, Born charges and optical vibrations at Γ", "method": {"name": "the dielectric response, starting from the crystal as relaxed in r²SCAN", "program": "our DFT code", "run_in": "r²SCAN", "as_run": ["Our DFT code calculated the response to a field and the vibrations at Γ by perturbation theory in r²SCAN, for the relaxed crystal."], "by_quantity": ["birefringence: r²SCAN, of the electrons alone, at long wavelengths; in size", "refractive index: r²SCAN, of the electrons alone, at long wavelengths"], "in_general": "Perturbation theory gives the electronic permittivity and, except in most magnets, the Born charges. Where it can't take the ground state's functional, another stands in. Harmonic vibrations give the ions' part. Against measurements, r²SCAN's electronic permittivity was typically 5% off (HSE06's 2%), at worst 31% high or 66% low, and the top frequency 3%. Across 120 crystals, r²SCAN's static permittivity was typically 4% off below 20, and 21% above. Our DFT code gives the electrons' response and force constants. A repeat uses VASP. Our own scripts take slopes where runs give only forces or Berry phases, impose symmetry and sum rules, find the modes, and apply Gonze and Lee's formulas."}, "notes": ["Our DFT code calculated the response to a field and the vibrations at Γ by perturbation theory in r²SCAN, for the relaxed crystal."], "structure": {"cell": {"a": 5.696}, "sites": [["Ca", "4a", 0, 0, 0], ["S", "4b", 0.5, 0.5, 0.5]], "relaxed_in": "r²SCAN", "starting_structure": "a measured one from the Crystallography Open Database"}, "values": {"electronic_permittivity": 4.59, "static_permittivity": 10.8, "refractive_index": 2.141, "birefringence": 0, "lowest_optical_vibration_at_Γ_in_cm⁻¹": 228, "highest_vibration_at_Γ_without_the_longitudinal_shift_in_cm⁻¹": 228, "highest_vibration_at_Γ_with_the_longitudinal_shift_in_cm⁻¹": 350}, "notes_on_the_results": {"notes": ["Electronic permittivity ε∞, with the ions held: 4.59. Well below the gap and above the vibrations, the mean gives a refractive index of 2.141.", "Born charges in e, as means over directions: Ca +2.33, S −2.33.", "Static permittivity, with the ions free and the cell held: 10.8. The ions' part comes from the vibration at 228 cm⁻¹, whose kinetic energy is 56% S and 44% Ca.", "Optical vibrations at Γ, without the longitudinal shift, in cm⁻¹: 228* (×3). Those marked * are infrared-active. With the field that a long polar wave brings, the highest frequency in any direction is 350 cm⁻¹."]}, "run_times": {"this_calculation": ["Our DFT code, r²SCAN DFPT Γ-point phonons, permittivity and Born charges with their ground state (2 atoms, 6×6×6 k-mesh, 6×6×6 k-mesh for the field's response in a reduced basis): 20 s on 4 vCPUs (Intel Xeon)."]}}